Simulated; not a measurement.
{"formula": "In2TeSe4", "space_group": "I4/m", "property": "point defect", "of": {"defect": "As on Se's site"}, "method": {"name": "r²SCAN+rVV10 supercell at one k-point, searched from several starting structures in PBEsol, corrected for its size, and set against HSE06's band edges", "program": "VASP 6.6.1, with our DFT code for the band edges and the permittivity, and pydefect 0.10.1 for the correction", "known_error": "Twenty-four acceptors' levels were 0.26 eV from measured ones on average, and mostly too deep, and localised holes were up to 0.8 eV too deep; formation energies were 0.5 eV off for Schottky and Frenkel pairs, nearly all in halides, and a like calculation of neutral oxygen vacancies was 0.8 eV off."}, "notes": ["Charges from +1 to −1 were calculated, in a supercell of 56 atoms whose images lie 12.8 Å apart. There, at one mean-value k-point, away from Γ, VASP relaxed nine defect structures with PBEsol, and then, with r²SCAN+rVV10, the best at each charge that the defect held. A relaxation stops, often at its first step in the second functional, once it is predicted to gain under 4 meV more in the first or 8 meV in the second, and that gain is counted. One that runs out of steps may have up to 50 meV left. The size correction (after Kumagai and Oba) uses a static permittivity of 10 to 23 by axis.", "The remaining notes are on the crystal's structure and ground state.", "The gap in r²SCAN+rVV10 is typically 20 to 30% too narrow, by our tests."], "caution": "Some of these results are doubtful; see the notes after them.", "structure": {"cell": {"a": 7.566, "c": 6.965}, "sites": [["In", "4d", 0, 0.5, 0.25], ["Te", "2a", 0, 0, 0], ["Se", "8h", 0.1891, 0.3236, 0]], "relaxed_in": "r²SCAN+rVV10", "starting_structure": "a calculated one from the Alexandria database"}, "values": {"host_band_gap_eV": 2.05, "stable_charges": [1, 0, -1], "transition_levels": [{"charges": "+1/0", "above_valence_band_eV": null, "below_conduction_band_eV": null}, {"charges": "0/-1", "above_valence_band_eV": 0.69, "below_conduction_band_eV": 1.36, "kind": "hole localised at the defect"}], "formation_energy_with_fermi_level_at_valence_band_top_eV": {"+1": 1.26, "0": 1.63, "-1": 2.32}, "formation_energy_with_fermi_level_in_mid_gap_eV": 1.3, "growth_for_these_energies": {"favours_the_defect": "most", "chemical_potentials_from_elements_at_0_K_eV": {"As": -0.28, "Se": -0.04}, "in_equilibrium_with": ["solid Te₂Se from our own calculations", "solid In₂Se₃ (structure by analogy)", "solid As₂Se₃ from the Materials Project"]}, "unpaired_electrons": {"+1": 0, "0": 1, "-1": 0}}, "ground_state": {"method": "r²SCAN+rVV10", "program": "our DFT code", "energy_above_hull_meV_per_atom": 0, "magnetic_order": "none"}, "notes_on_the_results": {"notes": ["Aligned by the mean electrostatic potential, HSE06's valence-band top lies 0.28 eV below r²SCAN+rVV10's, and its conduction-band bottom 0.16 eV above r²SCAN+rVV10's, whose gap is 1.61 eV with the supercell's settings. These values leave out spin–orbit coupling, which hardly changes the ground state's gap. Unless it is said below, a deep level stays put while those edges move, so its depth changes by that edge's shift.", "The level (+1/0) isn't settled, since if the localised hole comes out too deep, it comes out too near the valence band. The crossing (+1/−1) doesn't depend on that, and lies 0.53 eV above the valence-band top. At the level (0/−1) the hole is localised on and around one Te (one with 1 As and 3 Se neighbours). Its energy is taken from the orbital that it empties, in the distorted cell with that orbital filled, since r²SCAN would spread it out, and moves with the valence-band top from r²SCAN to HSE06. In our tests holes that spread this far over their neighbours came out 0.2 to 0.3 eV too deep in a cell of the usual size.", "At a charge of −1, it has 2 In at 2.61 Å and 1 Te at 2.67 Å, where Se had 2 In at 2.62 Å and 1 Te at 2.84 Å. At a charge of +1, it has 1 Te at 2.63 Å and 2 In at 2.68 Å, where Se had 2 In at 2.62 Å and 1 Te at 2.84 Å. At a charge of 0 the defect has the localised hole. 38% of its orbital is on one Te, with 19% on one Se and 10% on one As nearby. The Te's bond to As, of 2.67 Å, shortens by 0.04 Å, and its 3 bonds to Se, of 2.83 to 3.19 Å, shorten by between 0.01 and 0.13 Å. The Te moves 0.36 Å relative to those neighbours.", "The following capture's numbers are only for information, and aren't settled, since the carrier is loosely trapped, and in GaN such a one's emission came out 0.8 eV too low. At a charge of 0 the defect can capture an electron from the conduction-band bottom, which frees 1.36 eV. The atoms then move, by 5.1 amu^½ Å in mass-weighted distance, and give 0.43 eV to phonons, so the emission peaks at 0.93 eV. Of that relaxation, 0.10 eV is the correction for the cell's size, mostly for the ions' polarisation beyond it. The motion and its forces are only those within the cell. By the forces that set off that motion, the phonons' mean energy is 15 meV, and so the Huang–Rhys factor is 28. That makes the band 0.19 eV wide at half its height in the cold, and 0.36 eV at 300 K. The two states' parabolas cross 0.50 eV up, which is the classical barrier to capture without light. Any error in HSE06's gap passes into these energies.", "By this method a hole also traps itself in the perfect crystal, by perhaps 0.20 eV, so no more than the rest of its depth binds it to the defect.", "These numbers aren't settled, and are only for information. Counted from the valence-band top, the runs put the level (+1/0) at 0.37 eV.", "The charge 0 is stable by only 0.16 eV, which is within this method's error, so it may not be stable at all. Only the nearest neighbours are listed, so longer bonds may be left out."]}, "run_times": {"this_property": ["Our DFT code, r²SCAN single point, 2 runs (7 atoms): 5 s (45 k-points) and 33 s (192 k-points) on 4 vCPUs (Intel Xeon Platinum 8488C).", "Our DFT code, r²SCAN single point with band energies, 5 runs (7 atoms): from 5 s (45 k-points, bands at 43 k-points) to 15 s (45 k-points, bands at 57 k-points) on 4 vCPUs, summing to 53 s.", "Our DFT code, HSE06 single point with band energies (7 atoms, 45 k-points, bands at 7 k-points): 72 s on 16 vCPUs (Intel Xeon).", "Our DFT code, r²SCAN DFPT Γ-point phonons, permittivity and Born charges with their ground state (7 atoms, 72 k-points, 6×6×6 k-mesh for the density and further k-points of its own for the field's response): 3.3 min on 4 vCPUs (Intel Xeon Platinum 8375C).", "pydefect, finite-size charge corrections, 12 runs: 2 to 3 s each on 4 vCPUs, summing to 26 s.", "Its runs, timed or not, include those on the perfect crystal, and any on an element, but not those behind its hull of competing phases."]}}